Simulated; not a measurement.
{"formula": "Nb2Ga3", "space_group": "P4/m", "property": "orbital make-up of the electronic states", "method": {"name": "r²SCAN, with Löwdin's projections of the states", "program": "our DFT code", "known_error": "In our tests on 61 crystals, our DFT code and VASP agreed within 0.05 eV on a centre and 1 point on a share nine times in ten, but another choice of orbitals often changes a share by 10 to 60% of itself, and typically moves a centre by 0.1 eV, or by 0.3 for an early metal's d and 0.7 for a metal's p."}, "notes": ["Our DFT code projects the states on free atoms' orbitals, made orthogonal by Löwdin's method, and our own script averages over energy, so counts and shares are approximate.", "A shell's centre is the mean energy of the middle 80% of its filled states, over all its element's atoms, and its marks are the means around their 10% and 90% points. Its count includes its share of the bonds, so a formally empty shell has one too.", "Energies are from the Fermi level, and states are counted down to −17 eV. A shell may have gaps between its marks, so its centre is a mean and needn't be a level. Weight in a distant band can pull a mark far out, and the centre too.", "Densities of states are of both spins, and are converged to about 5%, except beside narrow peaks and in dips. Those at the Fermi level are averaged over about 0.1 eV, so beside a steep edge they take in its tail.", "The rest of the states lies in shells that aren't named, such as most elements' outer s, or in no orbital, as between the atoms. Most metals' empty p shells aren't projected on, so their neighbours' counts and shares take in part of that weight."], "caution": "The crystal's structure or ground state is in some doubt; see the notes after the results.", "structure": {"cell": {"a": 6.386, "c": 3.98}, "sites": [["Nb", "4j", 0.1973, 0.3624, 0], ["Ga", "1a", 0, 0, 0], ["Ga", "1d", 0.5, 0.5, 0.5], ["Ga", "4k", 0.1024, 0.6763, 0.5]], "relaxed_in": "r²SCAN", "starting_structure": "a calculated one from the Alexandria database"}, "values": {"filled_shells": {"Nb 4d": {"electrons_per_atom": 4.4, "centre_eV": -2.57, "lower_mark_eV": -6.2, "upper_mark_eV": -0.6}, "Ga 4s": {"electrons_per_atom": 1.0, "centre_eV": -7.24, "lower_mark_eV": -10.0, "upper_mark_eV": -3.3}, "Ga 4p": {"electrons_per_atom": 2.1, "centre_eV": -3.91, "lower_mark_eV": -8.4, "upper_mark_eV": -1.4}}, "states_at_the_fermi_level_per_eV_per_atom": 0.47, "mean_states_per_eV_per_atom_in_ranges_from_the_fermi_level": {"−1.5 to 0 eV": 0.41, "−0.3 to 0 eV": 0.4, "0 to 0.3 eV": 0.53, "0 to 1.5 eV": 0.67}, "shares_at_the_fermi_level_percent": {"Nb 4d": 78, "Ga 4p": 15, "Ga 4s": 3, "the rest": 4}, "states_at_the_fermi_level_per_eV_per_atom_of_its_element": {"Nb 4d": 0.93, "Ga 4s": 0.024, "Ga 4p": 0.12}}, "ground_state": {"method": "r²SCAN", "program": "our DFT code", "energy_above_hull_meV_per_atom": 65, "magnetic_order": "none"}, "notes_on_the_results": {"notes": ["Within 1.5 eV of the Fermi level the density of states, per eV and atom and averaged over about 0.1 eV, is highest (0.87) at +1.30 eV. Within 1.5 eV of the Fermi level it is lowest (0.30) at −0.70 eV.", "The remaining notes are on the crystal's structure and ground state.", "Another structure of this formula, one from Alexandria in space group Fdd2, lies 25 meV per atom below the crystal."]}, "run_times": {"this_property": ["Our DFT code, r²SCAN single point with density of states (10 atoms, 324 k-points, 2,057-point k-mesh for the density of states): 25 s on 16 vCPUs (AMD EPYC)."]}}